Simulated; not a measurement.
{"formula": "Zn2P2S6", "space_group": "C2/m", "property": "relaxed structure and ground state", "method": {"name": "r²SCAN+rVV10", "program": "dft", "in_general": "The crystal is relaxed with density functional theory in a plane-wave PAW code, using r²SCAN+rVV10, with spin. That is r²SCAN, a meta-GGA functional, with the nonlocal rVV10 term for dispersion forces. DFT starts from a learned potential's guess (PET-MAD or PET-OMat) where that lies near the starting structure, and from the starting structure too where the guess goes far. A few collinear magnetic orders are tried wherever a moment survives, and the relaxation keeps the starting symmetry unless such an order lowers it. All this is at 0 K, for perfectly ordered crystals, without zero-point energy, spin–orbit coupling or a Hubbard U."}, "notes": ["Its formula, as written here, counts as 2 formula units."], "structure": {"cell": {"a": 5.946, "b": 10.297, "c": 6.758, "beta": 106.93}, "sites": [["Zn", "4g", 0, 0.1674, 0], ["P", "4i", 0.4434, 0, 0.8303], ["S", "4i", 0.2505, 0, 0.2462], ["S", "8j", 0.2474, 0.3345, 0.2474]], "relaxed_in": "r²SCAN+rVV10", "starting_structure": "a calculated one from the Materials Project", "before_relaxation": {"space_group": "C2/m", "cell": {"a": 6.011, "b": 10.41, "c": 7.493, "beta": 105.37}, "sites": [["Zn", "4g", 0, 0.167, 0], ["P", "4i", 0.4493, 0, 0.847], ["S", "4i", 0.245, 0, 0.2236], ["S", "8j", 0.2384, 0.3355, 0.2238]]}}, "values": {"volume_Å3_per_atom": 19.79, "density_g_per_cm3": 3.23, "formation_energy_eV_per_atom": -0.531, "cohesive_energy_eV_per_atom": 3.42, "band_gap_eV": 2.51, "least_direct_gap_eV": 2.82, "magnetic_order": "none"}, "notes_on_the_results": {"notes": ["Relaxed Zn₂P₂S₆ (its formula unit is taken as ZnPS₃): space group C2/m, 10 atoms in the primitive cell, 19.79 Å³ per atom, 3.23 g/cm³", "Neighbours: Zn has 6 S at 2.55 Å [ZnS₆ octahedron, angles 85 to 96°]. P has 3 S at 2.03 Å and 1 P at 2.19 Å. S1 has 1 P at 2.03 Å and 2 Zn at 2.55 Å. S2 has 1 P at 2.03 Å and 2 Zn at 2.55 Å. The shortest Zn–Zn distance is 3.43 Å.", "The strongest bonds, judged by their lengths, form layers, and the shortest contact between those is P–S at 3.78 Å.", "Formation energy: −0.531 eV per atom, from hcp Zn (space group P6_3/mmc), black P (space group Cmce; measured enthalpies usually start from red P or else from white P, which lies higher) and orthorhombic S₈ (space group Fddd).", "Magnetism: no moments survive from a start with parallel spins.", "Band gap (r²SCAN+rVV10): 2.51 eV, indirect, from a point near k = (0.33, 1, −0.4) to Γ. The least direct gap is 2.82 eV, at a point near k = (0.27, 1, −0.32). Here k is in the reciprocal axes of the conventional cell."]}, "run_times": {"this_calculation": ["r²SCAN+rVV10 single point (10 atoms, 48 k-points, spin-polarised): 3 s on one H100 GPU.", "r²SCAN+rVV10 relaxation (10 atoms, 48 k-points, 8 steps): 11 s on 4 vCPUs (Intel Xeon 6975P-C).", "r²SCAN+rVV10 relaxation (10 atoms, 192 k-points, 2 steps): 5 s on 16 vCPUs (AMD EPYC).", "r²SCAN+rVV10 single point with band energies, 4 runs (10 atoms, 48 k-points): from 11 s (bands at 119 k-points) to 19 s (bands at 54 k-points) on 4 vCPUs, summing to 55 s.", "Together these used 5.7 vCPU-minutes and 3 s of an H100."]}}